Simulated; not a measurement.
{"formula": "Cs2Ho2PuSe6", "space_group": "C2/m", "property": "magnetic ground state among collinear orders", "method": {"name": "r²SCAN+rVV10", "program": "Our DFT code, and our DFT code for spin–orbit coupling", "known_error": "On compounds of Ce, Yb and the actinides in our tests, it told rightly whether a magnet has a net moment or is an antiferromagnet in 29 of 41, and gave moments to 30 of 43 that have no magnetic order."}, "notes": ["The moments are spins alone, and a site's is that within a sphere whose radius is about 0.4 of its atom's shortest bond.", "A label such as Se1 counts that element's sites, in the structure's order.", "The values with spin–orbit coupling rest on a further run, with no atom moved and the spins started along c. All the others leave it out. A small change in an actinide's spin doesn't show that the coupling matters little.", "Ho is calculated as trivalent, with its 4f electrons held in the core, so their moment and levels are left out. Its PAW file is pslibrary's, regenerated with an added f projector that was set by agreement with VASP.", "A partly filled 5f shell has several states in r²SCAN, and a calculation can end in one that is up to 0.1 eV per atom above the lowest, with another gap and another ranking of the magnetic orders.", "The moments on plutonium are the spins alone, without the orbital moment, which opposes the spin and is usually as large or larger. The real moments on plutonium, and their order, may be quite different, or they may vanish. With five 5f electrons plutonium's real moment is about 1 μB at most, and with six it is zero, so a larger spin here doesn't mean a larger real moment.", "r²SCAN puts the filled 5f levels of plutonium too high and the empty ones too low, so the real gap may be much wider than r²SCAN's."], "caution": "Some of these results are doubtful; see the notes after them.", "values": {"magnetic_order_without_4f_moments": "antiferromagnetic", "kind_of_order_is_decided_in_this_method": true, "net_moment_without_4f_moments_μB_per_formula_unit": 0.0, "site_moments_without_4f_moments_μB": {"Pu": [4.18, -4.18], "Se1": [0.05, -0.05], "Se2": [0.04, -0.04]}, "with_spin_orbit": {"sizes_of_spin_moments_without_4f_moments_μB": {"Pu": 3.93}}, "without_it_on_the_same_k_points": {"sizes_of_spin_moments_without_4f_moments_μB": {"Pu": 4.15}}, "list_of_orders": [{"order": "the ground state's order (spins opposed in all of the Pu–Pu pairs at 7.12 Å, half at 7.16 Å and all at 8.82 Å)", "energy_meV_per_magnetic_atom": -6.9}, {"order": "spins opposed in all of the Pu–Pu pairs at 7.12 Å, half at 7.16 Å and none at 8.82 Å", "energy_meV_per_magnetic_atom": -6.9}, {"order": "spins opposed in none of the Pu–Pu pairs at 7.12 Å, all at 7.16 Å and all at 8.82 Å", "energy_meV_per_magnetic_atom": -0.7}, {"order": "spins opposed in none of the Pu–Pu pairs at 7.12 Å, all at 7.16 Å and none at 8.82 Å", "energy_meV_per_magnetic_atom": -0.6}, {"order": "parallel spins", "energy_meV_per_magnetic_atom": 0}]}, "structure": {"cell": {"a": 7.128, "b": 12.419, "c": 8.815, "beta": 106.07}, "sites": [["Cs", "4g", 0, 0.1679, 0], ["Ho", "4h", 0, 0.3331, 0.5], ["Pu", "2c", 0, 0, 0.5], ["Se", "4i", 0.2693, 0, 0.317], ["Se", "8j", 0.2274, 0.1656, 0.683]], "relaxed_in": "r²SCAN+rVV10", "starting_structure": "a calculated one from the Alexandria database"}, "ground_state": {"method": "r²SCAN+rVV10", "program": "Our DFT code, and our DFT code for spin–orbit coupling", "energy_above_hull_meV_per_atom": 19}, "notes_on_the_results": {"notes": ["The earlier builds can't add it with PAW files that hold 4f electrons in the core. The runs started from the ground state's moments, but not from its filling of the f orbitals, and may have ended in another. The two runs' gaps are 0.66 eV with the coupling and 0.73 eV without it, and the gap that is given adds that change to the ground state's own. The run with the coupling was started afresh, and also from the state without it. The starts ended within 0.1 meV per atom of each other, and the first is given. The spins' common axis was held where it started, and another may be lower in energy.", "By their coarse meshes of k-points, the list's energies can be several meV off.", "Spins are opposed in all of the Pu–Pu pairs at 7.13 Å and in half at 7.16 Å. The spins form alternating (1 1 −1) layers, 5.6 Å apart. With its spins parallel, the net moment is 4.00 μB per formula unit, which counts the spin outside the spheres too.", "This is the lowest state found from six collinear starts. The list's distances and energies, per Pu, are from rougher runs with fewer k-points, on the structure relaxed from parallel spins. With the two compared states relaxed and with the full k-points, this state lies 10.4 meV per Pu below parallel spins. The list leaves out further states, from −0.1 up.", "In its magnetic order, a distortion strains the crystal by up to 0.5% and shifts atoms by up to 0.01 Å, which is averaged out in the structure that is given."]}}